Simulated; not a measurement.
{"formula": "Ca2In4Sn3", "space_group": "C2/m", "property": "optical response and colour of a metal", "method": {"name": "r²SCAN", "program": "dft", "known_error": "In our tests on 21 metals, its reflectance near 633 nm missed the measured one by 4 percentage points in the median, but by 19 to 28 in copper, TiN and AuAl₂, and in an earlier test by 38 in VN."}, "notes": ["The spectrum is that of independent particles, without local fields or spin–orbit coupling. The free electrons' damping isn't calculated, but taken as 0.1 eV. The transitions between bands are smeared by 0.1 eV, and their lifetimes, which would smooth peaks and dips, are left out.", "A reflectance is a flat surface's at normal incidence, and the colour is that of its mirror reflection in daylight. They and ε are means over polarisations. The film is free-standing and has that mean ε, and the sunlight is AM1.5G. The sphere is far smaller than the wavelength, and a value for a range is a mean over photon energy.", "The lowest plasmon is taken as the first energy at which ε₁ rises through zero with an ε₂ under 2, or under 5 if that zero is sharp. The strongest peak of energy loss can lie far higher. Over 8 eV ε₁ often grazes zero, so the plasmon can be many eV wide, and another zero could have counted. Its energy hasn't been tested against measurement.", "The remaining notes are on the crystal's structure and ground state.", "r²SCAN puts grey tin, the reference for Sn, about 0.1 eV per atom too far below white tin, the metal (against the real difference in Mehl et al., arXiv:2010.07168). So a metal's formation energy can be about 0.1 eV too high for each Sn atom, as our fit to measured intermetallics also finds, with a wide scatter. That changes its energy above the hull only where elemental Sn is a competing phase."], "values": {"unscreened_plasma_energy_of_free_electrons_eV": 5.44, "least_unscreened_plasma_energy_over_polarisations_eV": 4.15, "polarisation_of_plasmon_and_onset": "in the direction in which the crystal conducts best", "lowest_plasmon_eV": 11.84, "interband_onset_eV": null, "reflectance_percent": {"450 nm": 75, "550 nm": 76, "633 nm": 76, "650 nm": 77}, "permittivity_at_633_nm": {"ε1": -22, "ε2": 24}, "interband_ε2": {"0.5 eV": 129, "0.75 eV": 85, "1 eV": 59, "1.25 eV": 46, "1.5 eV": 37, "2 eV": 23, "3 eV": 9.4, "5 eV": 3.8}, "plasmonic_quality_−ε1/ε2_at_633_nm": 0.93, "colour_CIELAB": {"L*": 90, "a*": 0, "b*": 1, "C*": 1}, "sunlight_absorbed_by_an_opaque_piece_percent": 23, "daylight_through_a_10_nm_film_percent": 17, "width_of_hyperbolic_range_eV": 0.0, "absorption_of_a_small_sphere_in_water_um2_per_um3": {"400 to 700 nm": 9.9, "700 to 1350 nm": 2.5}, "mean_interband_ε2_from_800_to_2500_nm": 66}, "structure": {"cell": {"a": 11.234, "b": 4.311, "c": 10.953, "beta": 113.96}, "sites": [["Ca", "4i", 0.3305, 0, 0.7763], ["In", "4i", 0.0089, 0, 0.6706], ["In", "4i", 0.3373, 0, 0.0993], ["Sn", "2a", 0, 0, 0], ["Sn", "4i", 0.3353, 0, 0.4632]], "relaxed_in": "r²SCAN", "starting_structure": "a calculated one from the Alexandria database"}, "ground_state": {"method": "r²SCAN", "program": "dft", "energy_above_hull_meV_per_atom": 109, "magnetic_order": "none"}, "notes_on_the_results": {"notes": ["The free electrons' plasma energy is 5.44 eV (6.2 at 4° from a, 5.8 along b and 4.1 nearly perpendicular to the ab plane). The plasmon is given for light polarised in the direction in which the crystal conducts best. With the transitions between bands, the lowest plasmon lies at 11.84 eV, where that polarisation's ε₁ rises through zero and ε₂, with the free electrons' part, is 0.20.", "For light polarised in the direction in which the crystal conducts best, the ε₂ of the transitions between bands is already over 1 at 0.3 eV, the lowest energy that is looked at, so no onset is given. A clear window, in which it stays under 1 just above the plasmon, is looked for only where the plasmon lies under 5 eV.", "At 633 nm, depending on the polarisation, the reflectance runs from 73 to 81%, a contrast of 8 points.", "The absorption of a small sphere of it in water has no strong, clear peak between 0.5 and 5 eV, but rises to 130 μm² per μm³ by 5 eV. The sphere's plasmon needs ε₁ near −3.5 and a small ε₂."]}, "run_times": {"this_property": ["r²SCAN single point with independent-particle optics (9 atoms, 240 k-points, 120-point k-mesh for the optics, 136 bands, k·p interpolation between the k-points): 2.0 min on 4 vCPUs (AMD EPYC)."]}}